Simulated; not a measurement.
{"formula": "Sr2ZnSn2OS6", "space_group": "P-42_1m", "property": "the band gap in LAK, TASK, mTASK or HLE17, semilocal stand-ins for a hybrid", "method": {"name": "a meta-GGA made for gaps, starting from the crystal as relaxed in r²SCAN", "program": "VASP 6.6.1", "settings": {"functional": "HLE17"}, "run_in": "HLE17", "in_general": "Each meta-GGA is self-consistent on the ground state's structure and magnetic order, without spin–orbit coupling. Against measured gaps, our mean signed errors for s–p semiconductors and for insulators over 4.5 eV were: TASK +0.1 and −0.5 eV, mTASK +0.4 and +0.5, LAK −0.2 and −2.4, HLE17 −0.3 and −1.7, and r²SCAN −0.6 and −2.5. All were low for oxides with empty d shells, and TASK averaged −0.7 in oxides and fluorides. VASP gives the levels, and our own scripts find the band edges. Any check in GPAW calls Libxc through a wrapper of our own for LAK and HLE17, and makes some of its PAW files afresh.", "caveats": ["HLE17's authors scaled its exchange and correlation empirically, partly to match semiconductors' measured band gaps, and this crystal may have been among those used."]}, "values": {"band_gap_in_HLE17_in_eV": 2.45, "excess_of_the_least_direct_gap_over_the_band_gap_in_HLE17_in_eV": 0.06}, "structure": {"cell": {"a": 9.702, "c": 6.367}, "sites": [["Sr", "4e", 0.1569, 0.6569, 0.4906], ["Zn", "2a", 0, 0, 0], ["Sn", "4e", 0.3669, 0.8669, 0.931], ["O", "2c", 0, 0.5, 0.2094], ["S", "4e", 0.3662, 0.8662, 0.2978], ["S", "8f", 0.0631, 0.1635, 0.2489]], "relaxed_in": "r²SCAN", "starting_structure": "a measured one from the Crystallography Open Database"}, "notes_on_the_results": {"notes": ["Band gap in HLE17, by VASP, on the structure that r²SCAN gave: 2.45 eV, indirect, from M to Γ. The least direct gap is 2.50 eV, at Γ.", "Band gap in r²SCAN itself, by our DFT code in the ground state: 2.47 eV, indirect, from M to Γ."]}, "run_times": {"this_calculation": ["VASP, HLE17 ground state and band-edge search (24 atoms, 16 k-points): 17 min on 16 vCPUs (Intel Xeon)."]}}